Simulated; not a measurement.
{"formula": "CaLa2CoO6", "space_group": "P-1", "property": "effective masses", "method": {"name": "r²SCAN+U without spin–orbit coupling or phonons, as the bare bands' conductivity masses, averaged over each edge's carriers at 300 K", "program": "The DFT code and BoltzTraP2 26.3.1"}, "notes": ["A carrier's mass is the harmonic mean over directions.", "The distance to the next band is the least at one k-point, among the states within 0.1 eV of the edge.", "A density-of-states mass is that of one band with both spins which would hold as many carriers.", "The moments are held in their order, which a real crystal may have lost at 300 K. Another order, even of nearly the same energy, can halve or double a heavy mass.", "Values are capped at 50 mₑ. A heavier mass is only rough, and the interpolation's noise can make it far too light.", "The calculated cell is nearly 2 copies of a smaller one. That folds the bands, so the next band can be the same one, brought from another wavevector.", "These masses can depend strongly on the U, and with the same U two codes differed by a quarter in one of our tests. Real carriers in such a crystal may hop as small polarons, which are left out.", "The remaining notes are on the crystal's structure and ground state.", "The crystal's structure is within 0.1 Å of space group R-3.", "In our tests on oxides, the gap in r²SCAN with a U missed measured ones by 0.5 eV on average, and was about as often too wide as too narrow.", "r²SCAN+U can choose the wrong magnetic order, or give one to a crystal that really has none."], "caution": "Some of these results are doubtful; see the notes after them.", "values": {"electron_mass_mₑ": 21, "electron_masses_by_direction_mₑ": {"at 19° from a": 12, "at 20° from the normal to the ac plane": 20, "at 3° from the normal to the ab plane": "over 50"}, "electron_density_of_states_mass_mₑ": 11, "effective_density_of_conduction_states_at_300_K_per_cm3": 8.7e+20, "distance_to_the_next_conduction_band_of_its_spin_eV": 0.0, "distance_to_the_conduction_bottom_of_the_other_spin_eV": 0.0, "hole_mass_mₑ": 4.3, "hole_masses_by_direction_mₑ": {"at 17° from b": 2.3, "at 18° from the normal to the bc plane": 4.6, "at 2° from the normal to the ab plane": 22}, "hole_density_of_states_mass_mₑ": 4.1, "effective_density_of_valence_states_at_300_K_per_cm3": 2.1e+20, "distance_to_the_next_valence_band_of_its_spin_eV": 0.0, "distance_to_the_valence_top_of_the_other_spin_eV": 0.05}, "structure": {"cell": {"a": 5.568, "b": 5.564, "c": 18.846, "alpha": 83.32, "beta": 83.32, "gamma": 62.24}, "sites": [["Ca", "2i", 0.1243, 0.1256, 0.625], ["Ca", "2i", 0.374, 0.3749, 0.8749], ["La", "2i", 0.0513, 0.0538, 0.8105], ["La", "2i", 0.198, 0.1966, 0.439], ["La", "2i", 0.3045, 0.3033, 0.0606], ["La", "2i", 0.4462, 0.4466, 0.6892], ["Co", "1a", 0, 0, 0], ["Co", "1h", 0.5, 0.5, 0.5], ["Co", "2i", 0.2512, 0.2497, 0.25], ["O", "2i", 0.0081, 0.8411, 0.6966], ["O", "2i", 0.0294, 0.3883, 0.1722], ["O", "2i", 0.0747, 0.5965, 0.2861], ["O", "2i", 0.1792, 0.6528, 0.9639], ["O", "2i", 0.2232, 0.8651, 0.0779], ["O", "2i", 0.2428, 0.411, 0.5542], ["O", "2i", 0.2575, 0.0908, 0.9466], ["O", "2i", 0.2778, 0.6348, 0.4223], ["O", "2i", 0.3242, 0.849, 0.536], ["O", "2i", 0.4277, 0.9026, 0.214], ["O", "2i", 0.4731, 0.1109, 0.3277], ["O", "2i", 0.4898, 0.6594, 0.8033]], "relaxed_in": "r²SCAN+U (U = 2.3 eV on Co)", "starting_structure": "a calculated one from the Materials Project"}, "ground_state": {"method": "r²SCAN+U", "program": "dft", "energy_above_hull_meV_per_atom": 43, "magnetic_order": "ferrimagnetic", "kind_of_order_is_decided_in_this_method": false}, "notes_on_the_results": {"notes": ["Electrons: 12.5 mₑ at 19° from a, 19.7 at 20° from the normal to the ac plane and 110 at 3° from the normal to the ab plane, with a harmonic mean of 21.4. Their density-of-states mass, that of one band with both spins which would hold as many carriers as all their valleys do, is 10.6 mₑ. At the edge's own wavevector, the next band of its spin lies 0.08 eV higher. Among the states within 0.1 eV of the edge, that vertical distance falls to zero. The other spin's edge lies at about the same level.", "The remaining notes are on the crystal's structure and ground state.", "The magnetic order is undecided, since the lowest states are too close to rank with confidence. Its opposed Co moments are equal, as in an antiferromagnet, and it counts as ferrimagnetic only because no symmetry relates their sites."], "on_the_method": {"known_error": "We have no test on magnets or on bands as narrow as its electrons' and holes', whose masses depend strongly on the functional and the U, and whose real carriers often hop as small polarons."}}, "run_times": {"this_property": ["r²SCAN+U single point with band energies, 9 runs (40 atoms, 112 k-points, spin-polarised): from 2.4 min (bands at 58 k-points) to 3.5 min (bands at 144 k-points) on 16 vCPUs (AMD EPYC), summing to 26 min.", "BoltzTraP2, band interpolation and Boltzmann transport (40 atoms, 37 bands, 584 irreducible k-points): 14 s on 4 vCPUs (AMD EPYC).", "Together these used 7.0 vCPU-hours."]}}